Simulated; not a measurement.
{"material": "amorphous SiO₂/largely crystalline HfO₂ with an oxide layer of 75% Sr and 25% Ca", "family": "dipole layers between amorphous silica and largely crystalline hafnia", "design": {"dopant": "Sr", "codopant": "Ca", "share": 25}, "added_cations_1e14_per_cm2": {"Ca": 1.81, "Sr": 5.44}, "method": "Learned potentials made this structure. NEP89 quenched the two films, and PET-MAD relaxed them, and then, with every mass set to 25 u, melted the middle of the stack at 5000 K, held it at 3200 K for 4.5 ps, cooled it to 1400 K in 9 ps and then to 100 K, and relaxed it. r²SCAN at 500 eV (PAW, Γ point, dipole correction) then relaxed it for up to 12 steps, towards 0.12 eV/Å. Atoms tagged 0 stayed where the potentials put them, and those tagged 2 moved as one body. The undoped stacks' and crystalline oxides' values were calculated beforehand in the DFT code, with the same PAW files. A threshold shift is the vacuum step of a blank, which is the same stack with a layer of HfO₂, less this stack's.", "check_against_measurements": "This method missed its check: for six elements, differences between mean shifts were 0.32 V off, where 0.25 was allowed and predicting no change gives 0.44. That supports a large change's direction, and not its size. The other quantities are unchecked. No measured shift was compared for Ca. Measured with Sr alone, in other stacks: the most negative of five caps of unknown dose (Kirsch et al., Applied Physics Letters, 2008), whose shifts were 0.25 to 0.6 V in size (Sivasubramani et al., VLSI Symposium 2007).", "limits": "There is no silicon channel, gate metal or fixed charge, and the layer was put at the interface by hand. The potentials have no explicit long-range electrostatics. PET-MAD's energies favour large dipoles more than r²SCAN's do, so it probably exaggerates differences between layers. The slab's free faces can set its gap. The melt's height is fixed by an assumed volume for each oxide, which the added thickness mostly repeats.", "note": "This is one small glass. Its step scatters from glass to glass by 0.6 to 1.2 V, depending on the layer, so only the mean of many is a prediction. A state's shares are as the DFT code divides it among the atoms, and another division would give other shares.", "zero_of_the_shifts": "The blank only adds HfO₂ to HfO₂, which should shift nothing, yet its vacuum step lies 0.26 ± 0.05 V from that of the stack with no layer, for an unknown cause. So the zero of these shifts is unsure by about that much, and those from the blank were mostly more negative than the measured ones.", "threshold_shift_of_all_cells_V": {"mean": -1.085, "standard_error": 0.088, "cells": 127, "mean_from_the_stack_with_no_layer": -0.816}, "r2SCAN": {"vacuum_step_hafnia_less_silica_eV": -1.67, "slab_gap_eV": 3.699, "highest_filled_state_shares": {"Si": 0.03, "O": 0.95, "Hf": 0.0, "Ca": 0.0, "Sr": 0.02}, "lowest_empty_state_shares": {"Si": 0.0, "O": 0.39, "Hf": 0.61, "Ca": 0.0, "Sr": 0.0}, "threshold_shift_V": -0.113, "largest_force_left_eV_per_angstrom": 0.074, "dopants": {"Ca": {"effective_coordination_number": 4.55, "oxygen_bond_angstrom": 2.342, "share_of_its_oxygens_on_Si": 0.78, "share_of_its_oxygens_on_Hf": 0.44}, "Sr": {"effective_coordination_number": 4.72, "oxygen_bond_angstrom": 2.49, "share_of_its_oxygens_on_Si": 0.81, "share_of_its_oxygens_on_Hf": 0.3}}, "Si_O_Si_bridges": 38, "oxygens_on_one_Si": 20, "O_O_bonds": 0}, "structure_from_the_learned_potentials": {"cell_angstrom": [10.5, 10.5, 29.0], "elements": "Si Si Si O O Si O Si O O O O O Si O Si O Si O O O Si O O Si O O O O O Si Si Si O Si Si O Si O O O O Si O Si O O O O O Si Si O O O Si Si O O O Si O O Si O O O O O O O O O O Hf O Hf Hf Hf O O Hf O O O O O O Hf Hf O Hf Hf O O Hf Hf O O Hf Hf Hf O O O Hf O Hf O Hf Hf O O O O O Hf O O Hf O O O O O O O O O O Hf O O O O O Hf O O Hf O O O Hf Ca O Ca Sr Sr Sr O O Sr O O O O Sr O Sr", "tags": "0111111110000101010111011111001000110011111001111100000000010000100101112111222211211221122121221212212121112212111211221111212112112221212222211111111111111111", "positions_angstrom": [[6.223, 4.49, 6.489], [6.017, 4.425, 9.572], [8.301, 2.561, 10.697], [0.818, 9.294, 16.381], [7.882, 6.059, 16.388], [4.027, 3.599, 11.708], [0.895, 4.926, 9.373], [3.943, 5.91, 13.574], [3.438, 5.076, 12.233], [4.187, 0.811, 5.838], [7.568, 8.087, 5.94], [6.368, 3.982, 8.017], [7.666, 4.291, 5.741], [6.92, 7.082, 12.999], [9.73, 7.758, 7.421], [6.53, 2.206, 16.886], [4.166, 2.169, 8.032], [9.923, 8.936, 15.571], [9.373, 4.705, 7.675], [8.54, 2.286, 12.249], [2.385, 2.622, 15.172], [3.066, 0.999, 11.31], [4.89, 8.663, 6.293], [3.238, 0.318, 12.745], [8.939, 5.96, 15.142], [5.736, 6.068, 9.782], [9.395, 4.435, 15.002], [6.534, 9.179, 10.374], [3.679, 10.112, 8.132], [10.27, 10.38, 7.149], [7.242, 10.295, 9.345], [9.988, 9.17, 8.162], [6.169, 7.696, 6.749], [6.127, 0.39, 8.314], [6.516, 7.542, 9.978], [2.815, 3.978, 15.889], [9.416, 6.224, 5.391], [9.2, 7.764, 5.886], [9.508, 3.048, 9.772], [5.039, 3.018, 12.775], [6.873, 8.521, 13.65], [10.49, 9.318, 11.302], [1.291, 9.338, 10.356], [8.571, 9.499, 8.84], [10.389, 3.931, 8.688], [7.276, 7.083, 11.374], [7.754, 1.061, 10.209], [7.144, 3.762, 10.531], [2.358, 8.256, 10.882], [9.991, 7.261, 15.25], [9.216, 4.729, 6.045], [3.746, 9.859, 6.512], [6.428, 7.874, 8.372], [5.076, 3.48, 5.883], [2.205, 9.547, 5.971], [0.645, 10.102, 5.815], [0.906, 2.618, 6.146], [0.977, 9.071, 8.783], [0.717, 1.18, 5.343], [4.578, 3.944, 10.183], [3.995, 2.358, 6.412], [5.842, 6.102, 6.45], [2.51, 2.918, 6.02], [4.596, 0.791, 8.795], [4.447, 0.887, 10.383], [0.59, 2.769, 7.766], [10.373, 3.712, 5.469], [1.885, 0.37, 10.429], [10.183, 8.895, 5.12], [8.085, 6.174, 13.704], [8.506, 9.306, 16.304], [3.733, 5.006, 14.943], [9.818, 4.679, 22.058], [7.972, 1.501, 17.041], [8.096, 5.079, 18.326], [1.47, 4.758, 16.432], [1.069, 0.544, 22.351], [6.318, 8.453, 23.448], [2.814, 3.206, 23.45], [6.318, 9.926, 22.058], [9.75, 3.756, 18.075], [9.802, 2.308, 19.63], [6.317, 1.954, 21.865], [1.131, 0.834, 20.233], [4.515, 6.063, 20.262], [4.566, 1.909, 23.823], [1.067, 1.914, 23.823], [6.473, 9.149, 18.16], [6.312, 2.232, 19.78], [9.817, 3.208, 23.45], [2.819, 9.929, 22.064], [9.806, 7.573, 19.83], [6.314, 3.205, 23.449], [9.873, 6.266, 18.252], [1.067, 7.162, 23.823], [9.82, 8.457, 23.452], [4.481, 9.948, 18.139], [2.818, 1.957, 21.864], [7.996, 3.436, 19.836], [4.567, 0.542, 22.349], [4.565, 5.791, 22.343], [8.257, 10.176, 18.226], [6.32, 7.203, 21.861], [5.654, 1.29, 17.969], [8.063, 1.91, 23.821], [1.116, 9.995, 18.503], [3.717, 3.724, 17.217], [2.888, 2.003, 19.767], [8.068, 7.16, 23.816], [1.066, 5.796, 22.347], [6.376, 7.65, 19.779], [1.063, 4.356, 23.876], [4.611, 0.832, 20.241], [6.198, 6.236, 18.284], [4.559, 3.375, 19.81], [4.566, 4.351, 23.871], [0.949, 4.985, 18.401], [1.089, 6.052, 20.197], [9.823, 1.959, 21.866], [2.818, 8.455, 23.45], [2.732, 8.746, 18.194], [1.296, 3.316, 19.501], [6.482, 3.643, 17.802], [8.032, 0.906, 19.984], [8.066, 4.352, 23.872], [8.068, 6.117, 20.118], [9.82, 9.929, 22.063], [8.071, 8.683, 20.033], [3.149, 7.249, 13.833], [6.316, 4.676, 22.058], [2.841, 7.45, 19.802], [4.524, 9.298, 16.304], [4.569, 7.158, 23.816], [2.816, 7.206, 21.863], [9.828, 7.208, 21.864], [2.8, 0.807, 18.176], [8.066, 5.791, 22.345], [1.118, 8.604, 20.072], [2.814, 4.679, 22.061], [8.067, 0.541, 22.35], [4.569, 9.599, 23.875], [8.066, 9.601, 23.875], [1.07, 9.605, 23.88], [4.655, 4.918, 18.531], [4.188, 1.526, 14.366], [5.57, 6.146, 13.312], [6.531, 8.231, 15.967], [2.528, 7.488, 16.168], [2.686, 6.11, 9.968], [7.196, 3.723, 13.627], [10.033, 9.749, 14.194], [10.152, 1.012, 18.152], [8.544, 10.134, 12.401], [2.776, 2.606, 11.47], [6.042, 2.368, 15.393], [9.845, 9.014, 18.429], [4.586, 8.602, 19.801], [10.367, 2.464, 15.916], [2.89, 6.045, 18.262], [1.672, 9.019, 13.166]]}, "structure_after_r2SCAN": {"cell_angstrom": [10.5, 10.5, 29.0], "elements": "Si Si Si O O Si O Si O O O O O Si O Si O Si O O O Si O O Si O O O O O Si Si Si O Si Si O Si O O O O Si O Si O O O O O Si Si O O O Si Si O O O Si O O Si O O O O O O O O O O Hf O Hf Hf Hf O O Hf O O O O O O Hf Hf O Hf Hf O O Hf Hf O O Hf Hf Hf O O O Hf O Hf O Hf Hf O O O O O Hf O O Hf O O O O O O O O O O Hf O O O O O Hf O O Hf O O O Hf Ca O Ca Sr Sr Sr O O Sr O O O O Sr O Sr", "tags": "0111111110000101010111011111001000110011111001111100000000010000100101112111222211211221122121221212212121112212111211221111212112112221212222211111111111111111", "positions_angstrom": [[6.223, 4.49, 6.489], [6.105, 4.419, 9.588], [8.361, 2.528, 10.677], [1.508, 9.367, 16.21], [8.648, 6.212, 16.182], [4.283, 3.506, 11.779], [0.9, 4.906, 9.391], [4.506, 5.925, 13.518], [3.808, 5.009, 12.338], [4.187, 0.811, 5.838], [7.568, 8.087, 5.94], [6.368, 3.982, 8.017], [7.666, 4.291, 5.741], [7.427, 7.126, 12.838], [9.73, 7.758, 7.421], [7.248, 2.398, 16.725], [4.166, 2.169, 8.032], [10.584, 9.12, 15.422], [9.373, 4.705, 7.675], [8.717, 2.295, 12.212], [3.086, 2.748, 15.156], [3.209, 0.946, 11.416], [4.89, 8.663, 6.293], [3.519, 0.264, 12.826], [9.618, 6.116, 14.865], [5.882, 6.049, 9.85], [10.153, 4.627, 14.732], [6.525, 9.162, 10.376], [3.679, 10.112, 8.132], [10.27, 10.38, 7.149], [7.23, 10.284, 9.368], [9.988, 9.17, 8.162], [6.169, 7.696, 6.749], [6.127, 0.39, 8.314], [6.643, 7.544, 9.956], [3.533, 4.101, 15.859], [9.416, 6.224, 5.391], [9.2, 7.764, 5.886], [9.539, 2.994, 9.722], [5.382, 2.896, 12.736], [7.366, 8.538, 13.558], [10.622, 9.106, 11.32], [1.386, 9.241, 10.342], [8.571, 9.499, 8.84], [10.389, 3.931, 8.688], [7.643, 7.138, 11.202], [7.767, 1.041, 10.238], [7.241, 3.753, 10.531], [2.512, 8.164, 10.752], [10.6, 7.488, 14.894], [9.216, 4.729, 6.045], [3.746, 9.859, 6.512], [6.428, 7.874, 8.372], [5.076, 3.48, 5.883], [2.205, 9.547, 5.971], [0.645, 10.102, 5.815], [0.906, 2.618, 6.146], [0.977, 9.071, 8.783], [0.717, 1.18, 5.343], [4.688, 3.892, 10.208], [3.995, 2.358, 6.412], [5.842, 6.102, 6.45], [2.51, 2.918, 6.02], [4.596, 0.791, 8.795], [4.5, 0.869, 10.382], [0.59, 2.769, 7.766], [10.373, 3.712, 5.469], [1.966, 0.274, 10.636], [10.183, 8.895, 5.12], [8.635, 6.249, 13.501], [9.202, 9.402, 16.238], [4.528, 5.099, 14.955], [10.615, 4.952, 21.881], [8.703, 1.702, 16.818], [8.89, 5.318, 18.12], [2.222, 4.999, 16.276], [1.866, 0.817, 22.174], [7.115, 8.726, 23.271], [3.611, 3.479, 23.273], [7.115, 10.2, 21.882], [10.53, 4.005, 17.885], [10.61, 2.553, 19.435], [7.115, 2.227, 21.688], [1.924, 1.101, 20.044], [5.337, 6.322, 20.08], [5.363, 2.183, 23.646], [1.865, 2.188, 23.646], [7.208, 9.371, 18.018], [7.115, 2.489, 19.63], [10.615, 3.481, 23.274], [3.616, 10.202, 21.888], [10.58, 7.828, 19.656], [7.112, 3.478, 23.273], [10.661, 6.527, 18.068], [1.865, 7.436, 23.647], [10.618, 8.73, 23.275], [5.246, 10.203, 18.01], [3.615, 2.23, 21.688], [8.776, 3.69, 19.625], [5.365, 0.816, 22.173], [5.363, 6.064, 22.167], [8.991, 10.406, 18.078], [7.118, 7.476, 21.684], [6.447, 1.509, 17.871], [8.861, 2.183, 23.645], [1.891, 10.261, 18.355], [4.316, 3.848, 17.279], [3.696, 2.304, 19.56], [8.866, 7.433, 23.64], [1.864, 6.069, 22.171], [7.136, 7.878, 19.602], [1.861, 4.63, 23.7], [5.372, 1.09, 20.072], [6.962, 6.489, 18.063], [5.39, 3.648, 19.692], [5.364, 4.624, 23.694], [1.722, 5.222, 18.233], [1.879, 6.316, 20.02], [10.621, 2.232, 21.69], [3.616, 8.728, 23.273], [3.507, 9.008, 18.03], [2.048, 3.579, 19.369], [7.229, 3.869, 17.581], [8.832, 1.157, 19.824], [8.863, 4.625, 23.696], [8.845, 6.364, 19.924], [10.617, 10.202, 21.887], [8.827, 8.918, 19.865], [3.727, 7.281, 13.726], [7.114, 4.95, 21.881], [3.613, 7.709, 19.631], [5.283, 9.628, 16.132], [5.366, 7.431, 23.64], [3.614, 7.479, 21.686], [10.626, 7.482, 21.687], [3.584, 1.064, 18.008], [8.864, 6.064, 22.169], [1.905, 8.863, 19.91], [3.612, 4.952, 21.885], [8.865, 0.814, 22.174], [5.367, 9.873, 23.698], [8.864, 9.874, 23.699], [1.867, 9.878, 23.703], [5.429, 5.161, 18.378], [4.728, 1.352, 14.406], [6.103, 6.139, 13.131], [7.24, 8.346, 15.888], [3.32, 7.732, 16.034], [2.771, 5.931, 10.063], [7.528, 3.86, 13.522], [10.605, 10.078, 14.139], [10.936, 1.278, 17.945], [8.913, 10.258, 12.439], [2.969, 2.565, 11.616], [6.604, 2.461, 15.29], [10.613, 9.321, 18.33], [5.35, 8.854, 19.663], [11.037, 2.632, 15.652], [3.685, 6.3, 18.096], [2.006, 8.858, 13.053]]}, "run_times": ["melt and quench of 2 cells with the learned potential PET-MAD, 64 runs (160 atoms): 2,532 to 5,174 s each on 4 vCPUs (AMD EPYC, Intel Xeon).", "r²SCAN relaxation, 127 runs (160 atoms): 103 to 1,049 s each on 16 vCPUs (AMD EPYC, Intel Xeon).", "HSE06 single point, 4 runs (160 atoms): 415 to 643 s each on 16 vCPUs (AMD EPYC)."]}